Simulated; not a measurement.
{"formula": "Ho2Ni12As7", "space_group": "P-6", "property": "electric field gradients and quadrupole couplings", "method": {"name": "r²SCAN", "program": "our DFT code", "known_error": "In our tests on 74 crystals, 83 quadrupole couplings of various elements lay typically 10% from the measured ones, and within 25% four times in five, though small ones can be far off."}, "notes": ["The gradients are for atoms at rest. Vzz is the tensor's principal value of largest size. A coupling is the size of eQVzz/h, for the isotope's tabulated quadrupole moment Q (Stone, IAEA, INDC(NDS)-0833, 2021). A site's number counts its element's sites in the structure's order.", "The gradient at Ni1, Ni2, Ni3 and Ni4 is less sure than the known error says. In our repeats of gradients over 0.3 × 10²¹ V/m² that passed our other checks, our DFT code's and VASP's sizes differed by over a quarter at 17 of 48 sites of Ni and 12 of 44 of Ir, against 4% of all others.", "In our tests on five metals of lanthanides with 4f in the core, each relaxed in both codes, our DFT code's and VASP's gradients at atoms other than the lanthanide and Pt differed by up to a quarter, and small ones and their asymmetries by more.", "Any hyperfine field from the 4f moments of Ho is left out.", "The remaining notes are on the crystal's structure and ground state.", "Ho is calculated as trivalent, with its 4f electrons held in the core, so their moment and levels are left out. Its PAW file is pslibrary's, regenerated with an added f projector that was set by agreement with VASP."], "caution": "Some of these results are doubtful; see the notes after them.", "values": {"sites": {"Ho1": {"Vzz_1e21_V_per_m2": null}, "Ho2": {"Vzz_1e21_V_per_m2": null}, "Ni1": {"Vzz_1e21_V_per_m2": 2.72, "asymmetry": 0.37, "isotope": "61Ni", "quadrupole_coupling_size_MHz": 10.6, "highest_NQR_line_MHz": 5.44}, "Ni2": {"Vzz_1e21_V_per_m2": 1.86, "asymmetry": 0.21, "isotope": "61Ni", "quadrupole_coupling_size_MHz": 7.29, "highest_NQR_line_MHz": 3.67}, "Ni3": {"Vzz_1e21_V_per_m2": 1.85, "asymmetry": 0.83, "isotope": "61Ni", "quadrupole_coupling_size_MHz": 7.25, "highest_NQR_line_MHz": 4.02}, "Ni4": {"Vzz_1e21_V_per_m2": 1.07, "asymmetry": 0.61, "isotope": "61Ni", "quadrupole_coupling_size_MHz": 4.21, "highest_NQR_line_MHz": 2.23}, "As1": {"Vzz_1e21_V_per_m2": 7.38, "asymmetry": 0.0, "Vzz_axis": "along c", "isotope": "75As", "quadrupole_coupling_size_MHz": 55.5, "highest_NQR_line_MHz": 27.8}, "As2": {"Vzz_1e21_V_per_m2": -5.05, "asymmetry": 0.74, "Vzz_axis": "at right angles to c", "isotope": "75As", "quadrupole_coupling_size_MHz": 38.0, "highest_NQR_line_MHz": 20.6}, "As3": {"Vzz_1e21_V_per_m2": -2.58, "asymmetry": 0.69, "Vzz_axis": "along c", "isotope": "75As", "quadrupole_coupling_size_MHz": 19.4, "highest_NQR_line_MHz": 10.4}}}, "structure": {"cell": {"a": 9.278, "c": 3.795}, "sites": [["Ho", "1a", 0, 0, 0], ["Ho", "1d", "1/3", "2/3", 0.5], ["Ni", "3j", 0.1037, 0.3917, 0], ["Ni", "3j", 0.3873, 0.2054, 0], ["Ni", "3k", 0.0437, 0.76, 0.5], ["Ni", "3k", 0.5516, 0.1225, 0.5], ["As", "1e", "2/3", "1/3", 0], ["As", "3j", 0.0719, 0.6226, 0], ["As", "3k", 0.2599, 0.0357, 0.5]], "relaxed_in": "r²SCAN", "starting_structure": "a calculated one from the Materials Project"}, "ground_state": {"method": "r²SCAN", "program": "our DFT code", "energy_above_hull_meV_per_atom": 0, "magnetic_order_without_4f_moments": "none"}, "notes_on_the_results": {"notes": ["In 10²¹ V/m², Vzz comes out as −0.58 (asymmetry 0.00) at Ho1 and −2.41 (asymmetry 0.00) at Ho2. That isn't given as a value, since the 4f electrons are frozen as a round shell, which leaves out their own gradient.", "By Löwdin's projections, As1's p orbital along the axis of Vzz holds 1.28 electrons, and the two across it 1.27 each on average; As2's p orbital along the axis of Vzz holds 1.33 electrons, and the two across it 1.30 each on average; As3's p orbital along the axis of Vzz holds 1.34 electrons, and the two across it 1.31 each on average. These counts move charge from anions to cations, so they compare only between sites with like neighbours, and to about 0.03 electron. In our tests an imbalance of under 0.2 electron followed the gradient poorly.", "At Ni1, Ni2, Ni3 and Ni4, a coarser mesh of k-points may change the gradient by up to a quarter, or by 0.04 × 10²¹ V/m² where it is small.", "Where the asymmetry is near 1, Vzz's sign and axis say little."]}, "run_times": {"this_property": ["Our DFT code, r²SCAN single point with electric field gradients, 2 runs (21 atoms): 46 s (351 k-points) and 69 s (833 k-points) on 16 vCPUs (AMD EPYC).", "Our DFT code, r²SCAN single point (21 atoms, 351 k-points): 62 s on 16 vCPUs (AMD EPYC).", "Together these used 47 vCPU-minutes."]}}